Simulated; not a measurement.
{"formula": "Sr2CoInO5", "space_group": "Cmc2_1", "property": "magnetic ground state among collinear orders", "method": {"name": "r²SCAN+U (U = 2.3 eV on Co)", "program": "dft", "known_error": "On oxides and halides with a U in our tests, it told rightly whether a magnet has a net moment or is an antiferromagnet in 158 of 184, missed measured ordered moments by 0.3 μB on average, and gave an order to 10 of 11 that really have none. Its competing phases and elements may have used any of our builds. Put on one zero, their energies agreed within 0.13 meV per atom in nine of ten, but about one magnetic run in fifty ended in another state."}, "notes": ["The moments are spins alone, and a site's is that within a sphere whose radius is about 0.4 of its atom's shortest bond.", "A label such as O3 counts that element's sites, in the structure's order.", "In our tests on oxides, the gap in r²SCAN with a U missed measured ones by 0.5 eV on average, and was about as often too wide as too narrow."], "caution": "Some of these results are doubtful; see the notes after them.", "structure": {"cell": {"a": 3.363, "b": 13.757, "c": 10.562}, "sites": [["Sr", "4a", 0, 0.1057, 0], ["Sr", "4a", 0, 0.1447, 0.3711], ["Co", "4a", 0, 0.4731, 0.2341], ["In", "4a", 0, 0.2089, 0.6618], ["O", "4a", 0, 0.0463, 0.6494], ["O", "4a", 0, 0.2841, 0.0259], ["O", "4a", 0, 0.3237, 0.2928], ["O", "4a", 0, 0.3672, 0.6822], ["O", "4a", 0, 0.492, 0.8958]], "relaxed_in": "r²SCAN+U (U = 2.3 eV on Co)", "starting_structure": "a calculated one from the Alexandria database"}, "values": {"magnetic_order": "antiferromagnetic", "kind_of_order_is_decided_in_this_method": true, "net_moment_μB_per_formula_unit": 0.0, "site_moments_μB": {"Co": [2.75, -2.75], "O3": [0.1, -0.1], "O4": [0.07, -0.07], "O5": [0.32, -0.32]}, "list_of_orders": [{"order": "the ground state's order (spins opposed in all of the Co–Co pairs at 3.37 Å, none at 5.32 Å and half at 7.08 Å)", "energy_meV_per_magnetic_atom": -89}, {"order": "spins opposed in all of the Co–Co pairs at 3.37 Å, half at 5.32 Å and half at 7.08 Å", "energy_meV_per_magnetic_atom": -87}, {"order": "spins opposed in all of the Co–Co pairs at 3.37 Å, all at 5.32 Å and half at 7.08 Å", "energy_meV_per_magnetic_atom": -84}, {"order": "spins opposed in half of the Co–Co pairs at 3.37 Å, none at 5.32 Å and 3/4 at 7.08 Å", "energy_meV_per_magnetic_atom": -46}, {"order": "parallel spins", "energy_meV_per_magnetic_atom": 0}]}, "ground_state": {"method": "r²SCAN+U", "program": "dft", "energy_above_hull_meV_per_atom": 63}, "notes_on_the_results": {"notes": ["By their coarse meshes of k-points, the list's energies can be several meV off.", "Spins are opposed in all of the Co–Co pairs at 3.36 Å. The spins form alternating (110) layers, 3.3 Å apart.", "This is the lowest state found from 12 collinear starts. The list's distances and energies, per Co, are from rougher runs with fewer k-points, on the structure relaxed from parallel spins. With the two compared states relaxed and with the full k-points, this state lies 95 meV per Co below parallel spins. The list leaves out further states, from −46 up.", "The electrons with a U may settle in several states, and this is the lowest that a search found in this cell."]}}